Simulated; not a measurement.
{"formula": "FeP4", "space_group": "P2_1/c", "property": "dielectric response", "method": {"name": "r²SCAN perturbation theory, at 0 K", "program": "dft", "known_error": "In our tests against measurements, in r²SCAN, electronic permittivities over 5, in transition metals' compounds, were typically 16% too high (12 crystals), and static ones from 20 to 40 were 16% off (20, mostly measured at room temperature)."}, "notes": ["In our tests on crystals that have gaps under 1.5 eV and no Pb or Bi, the electronic permittivity was up to 40% off.", "The indices and the reflectance, at normal incidence, hold well below the gap and above the vibrations, and the polarisability is by Clausius and Mossotti's relation. A single permittivity is a mean over directions, and the single index and the reflectance follow from the mean electronic permittivity. The principal indices are listed lowest first, and the birefringence is their spread.", "Tensors have x along a and y in the plane of a and b, and a Born tensor is that of the atom at its site's listed position, with a row for each direction of the field. An element's sites are numbered in the structure's order.", "The listed frequencies are harmonic, at Γ and transverse, with each degenerate set given once. Stability away from Γ wasn't calculated.", "The remaining notes are on the crystal's structure and ground state.", "A real form can lie above another if it is made at high pressure or temperature. DFT can also misrank two forms, as r²SCAN puts rutile above anatase, and hcp Co above bcc.", "r²SCAN puts the magnetic metals Cr, Fe and Co too low in energy beside many of their compounds, so one that has been made can seem unstable, most of all where that element is among its competing phases.", "The gap in r²SCAN is typically 20 to 30% too narrow, by our tests."], "caution": "Some of these results are doubtful; see the notes after them.", "values": {"static_permittivity": 20.2, "electronic_permittivity": 16.3, "ionic_permittivity": 3.93, "refractive_index": 4.03, "principal_refractive_indices": [4.001, 4.024, 4.071], "birefringence": 0.069, "reflectance_below_the_gap": 0.363, "electronic_polarisability_Å3_per_formula_unit": 14.3, "static_permittivity_tensor": [[20.7, 0, 0.3], [0, 20.7, 0], [0.3, 0, 19.1]], "electronic_permittivity_tensor": [[16.2, 0, 0], [0, 16.6, 0], [0, 0, 16.0]], "born_charges_e": [{"site": "Fe1", "mean": -4.93, "tensor": [[-5.12, 0.66, -0.02], [0.42, -5.3, 0.71], [-0.19, 0.77, -4.36]]}, {"site": "Fe2", "mean": -5.02, "tensor": [[-5.53, 0.57, -0.39], [0.55, -5.03, 0.3], [-0.45, 0.26, -4.51]]}, {"site": "P1", "mean": 1.44, "tensor": [[1.79, -0.34, 0.01], [0.09, 1.16, -0.08], [0.06, -0.09, 1.36]]}, {"site": "P2", "mean": 1.24, "tensor": [[1.41, -0.26, 0.01], [0.04, 1.26, 0.04], [-0.1, 0.09, 1.05]]}, {"site": "P3", "mean": 1.17, "tensor": [[1.06, 0.23, 0.26], [-0.12, 1.47, 0.08], [0.16, 0.17, 0.99]]}, {"site": "P4", "mean": 1.37, "tensor": [[1.47, -0.2, 0.03], [-0.3, 1.22, 0.05], [0.34, 0.03, 1.42]]}, {"site": "P5", "mean": 1.3, "tensor": [[1.15, -0.46, 0.28], [-0.29, 1.48, -0.44], [0.25, -0.59, 1.28]]}, {"site": "P6", "mean": 0.96, "tensor": [[1.19, -0.09, -0.19], [-0.15, 1.09, -0.27], [-0.17, -0.17, 0.6]]}], "infrared_active_frequencies_cm-1": [131, 139, 185, 202, 221, 224, 230, 240, 244, 251, 257, 267, 280, 282, 297, 297, 300, 316, 317, 326, 326, 339, 339, 351, 360, 363, 364, 378, 379, 389, 394, 409, 413, 432, 437, 447, 447, 451, 467, 470, 471, 489, 490, 513, 521], "permittivity_that_each_adds": [0.0, 0.01, 0.02, 0.01, 0.13, 0.0, 0.08, 0.19, 0.0, 0.0, 0.03, 0.04, 0.01, 0.0, 0.13, 0.01, 0.03, 0.05, 0.17, 0.03, 0.06, 0.86, 0.0, 0.46, 0.12, 0.05, 0.8, 0.05, 0.1, 0.17, 0.05, 0.08, 0.03, 0.01, 0.02, 0.02, 0.0, 0.05, 0.02, 0.01, 0.0, 0.02, 0.01, 0.0, 0.0], "other_optical_frequencies_cm-1": [128, 141, 193, 214, 217, 227, 236, 242, 243, 252, 254, 281, 286, 299, 308, 310, 321, 324, 331, 345, 349, 350, 356, 370, 378, 382, 399, 413, 417, 424, 438, 443, 450, 453, 468, 473, 475, 486, 509, 512, 515, 521], "highest_polar_longitudinal_frequency_cm-1": 521}, "structure": {"cell": {"a": 4.615, "b": 13.641, "c": 6.997, "beta": 101.57}, "sites": [["Fe", "2a", 0, 0, 0], ["Fe", "4e", 0.1426, 0.1695, 0.3812], ["P", "4e", 0.0725, 0.7249, 0.8644], ["P", "4e", 0.1961, 0.5535, 0.2506], ["P", "4e", 0.2636, 0.6129, 0.6953], ["P", "4e", 0.3455, 0.1072, 0.1465], ["P", "4e", 0.3686, 0.056, 0.5706], ["P", "4e", 0.4927, 0.2195, 0.9686]], "relaxed_in": "r²SCAN", "starting_structure": "a calculated one from the Materials Project"}, "ground_state": {"method": "r²SCAN", "program": "dft", "energy_above_hull_meV_per_atom": 6, "magnetic_order": "none"}, "notes_on_the_results": {"notes": ["The k-mesh may be coarse for the vibrations. It wasn't refined further, since a small error in their forces would change the static permittivity by under 4%.", "The least direct gap is only 1.26 eV in r²SCAN, whose gaps are usually too narrow, so the electronic permittivity and the figures that grow with it may be too large. In our tests r²SCAN's ε∞ was 7% above measurement in GaAs, but 29% in Cu₂O, whose band edge has d states.", "Of the 3.93 that the ions add to the mean permittivity, 0.86 comes from the vibration at 339 cm⁻¹ (kinetic energy 55% Fe and 45% P), 0.80 from that at 364 cm⁻¹ (58% Fe and 42% P) and 0.46 from that at 351 cm⁻¹ (71% P and 29% Fe). The lowest vibration that adds 0.1 or more is at 221 cm⁻¹ (81% P and 19% Fe), and adds 0.13. The polar vibrations' mean frequency, weighted by what each adds and taken over inverse squares, is 328 cm⁻¹.", "The lowest optical vibration's kinetic energy is 72% P and 28% Fe, and the highest one's 96% P.", "The structure's symmetry forbids piezoelectricity.", "The remaining notes are on the crystal's structure and ground state.", "The crystal lies 6 meV per atom above another structure of this formula, a measured one (COD 1539808) in space group C2/c."]}, "run_times": {"this_property": ["r²SCAN DFPT Γ-point phonons, permittivity and Born charges with their ground state (30 atoms, 56 k-points, further k-points of its own for the field's response): 2.9 min on 16 vCPUs (AMD EPYC)."]}}